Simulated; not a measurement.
{"formula": "BaSrMgF6", "space_group": "P-31c", "property": "orbital make-up of the electronic states", "method": {"name": "r²SCAN, with Löwdin's projections of the states", "program": "our DFT code", "known_error": "In our tests on 61 crystals, our DFT code and VASP agreed within 0.05 eV on a centre and 1 point on a share nine times in ten, but another choice of orbitals often changes a share by 10 to 60% of itself, and typically moves a centre by 0.1 eV, or by 0.3 for an early metal's d and 0.7 for a metal's p."}, "notes": ["Our DFT code projects the states on free atoms' orbitals, made orthogonal by Löwdin's method, and our own script averages over energy, so counts and shares are approximate.", "A shell's centre is the mean energy of the middle 80% of its filled states, over all its element's atoms, and its marks are the means around their 10% and 90% points. Its count includes its share of the bonds, so a formally empty shell has one too.", "What a shell has below the lowest energy that is counted, as in the 2s bands of N, O and F, is left out, so its count can be short.", "Energies are from the valence-band top, and states are counted down to −12 eV, or −17 for Ba 5p. A shell may have gaps between its marks, so its centre is a mean and needn't be a level. Weight in a distant band can pull a mark far out, and the centre too.", "The shares of the highest filled and the lowest empty state are means over any states that are degenerate with them. Those within 0.3 eV can differ, since a flatter band nearby can outweigh that state.", "The empty d shells of Ba and Sr are projected on for the shares, and not for the counts.", "The d shells of Ba and Sr are wide enough to take in part of the neighbours' states, so their weight in the filled states can be too high.", "These states are calculated without spin–orbit coupling, which would split Ba 5p.", "The remaining notes are on the crystal's structure and ground state.", "The gap of a halide in r²SCAN is typically 25 to 35% too narrow, by our tests."], "caution": "Some of these results are doubtful; see the notes after them.", "values": {"filled_shells": {"Ba 5p": {"electrons_per_atom": 5.9, "centre_eV": -8.37, "lower_mark_eV": -8.4, "upper_mark_eV": -7.3}, "F 2p": {"electrons_per_atom": 5.8, "centre_eV": -0.87, "lower_mark_eV": -1.8, "upper_mark_eV": -0.2}}, "shares_within_0.3_eV_of_the_valence_band_top_percent": {"F 2p": 97, "Sr 4d": 1, "the rest": 2}, "shares_within_0.3_eV_of_the_conduction_band_bottom_percent": {"Sr 4d": 4, "F 2p": 1, "the rest": 95}, "shares_of_the_highest_filled_state_percent": {"F 2p": 97, "the rest": 3}, "shares_of_the_lowest_empty_state_percent": {"Sr 4d": 3, "the rest": 97}}, "structure": {"cell": {"a": 5.895, "c": 10.508}, "sites": [["Ba", "2b", 0, 0, 0], ["Sr", "2c", "1/3", "2/3", 0.25], ["Mg", "2d", "2/3", "1/3", 0.25], ["F", "12i", 0.0504, 0.3857, 0.6436]], "relaxed_in": "r²SCAN", "starting_structure": "a calculated one from the Alexandria database"}, "ground_state": {"method": "r²SCAN", "program": "our DFT code", "energy_above_hull_meV_per_atom": 112, "magnetic_order": "none"}, "notes_on_the_results": {"notes": ["The highest energy at which Ba 5p holds most of the states is −8.34 eV, and the next band begins 5.85 eV above that.", "The rest of the states lies in shells that aren't named, such as most elements' outer s, or in no orbital, as between the atoms. At the conduction-band bottom it is so large that the named shells are a poor description. Most metals' empty p shells aren't projected on, so their neighbours' counts and shares take in part of that weight."]}, "run_times": {"this_property": ["Our DFT code, r²SCAN single point with density of states, 2 runs (18 atoms, 75 k-points, 726-point k-mesh for the density of states): 16 to 18 s each on 16 vCPUs (AMD EPYC).", "Of these, the runs added for the analysis of the shells (methods run: r²SCAN) used 4.3 vCPU-minutes.", "Of these, the runs added for the analysis of the band edges (methods run: r²SCAN) used 4.8 vCPU-minutes.", "A calculation may also rest on runs that weren't added for it."]}}